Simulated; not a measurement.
{"formula": "CuBe2GaS4", "space_group": "I-42m", "property": "electric field gradients and quadrupole couplings", "method": {"name": "r²SCAN", "program": "dft", "known_error": "In our tests on 74 crystals, 83 quadrupole couplings of various elements lay typically 10% from the measured ones, and within 25% four times in five, though small ones can be far off."}, "notes": ["The gradients are for atoms at rest. Vzz is the tensor's principal value of largest size. A coupling is the size of eQVzz/h, for the isotope's tabulated quadrupole moment Q (Stone, IAEA, INDC(NDS)-0833, 2021).", "The remaining notes are on the crystal's structure and ground state.", "r²SCAN puts Cu's and Ag's filled d levels too high, so such a compound's gap is typically 0.6 to 1.1 eV too narrow, and can close."], "structure": {"cell": {"a": 5.076, "c": 10.202}, "sites": [["Cu", "2a", 0, 0, 0], ["Be", "4d", 0, 0.5, 0.25], ["Ga", "2b", 0, 0, 0.5], ["S", "8i", 0.2495, 0.2495, 0.1363]], "relaxed_in": "r²SCAN", "starting_structure": "a calculated one, made by putting other elements into a structure from the Materials Project or the Crystallography Open Database and relaxing it with the learned potential PET-OMat"}, "values": {"sites": {"Cu": {"Vzz_1e21_V_per_m2": -0.68, "asymmetry": 0.0, "Vzz_axis": "along c", "isotope": "63Cu", "quadrupole_coupling_size_MHz": 3.6, "highest_NQR_line_MHz": 1.8}, "Be": {"Vzz_1e21_V_per_m2": 0.104, "asymmetry": 0.0, "isotope": "9Be", "quadrupole_coupling_size_MHz": 0.133, "highest_NQR_line_MHz": 0.067}, "Ga": {"Vzz_1e21_V_per_m2": -2.89, "asymmetry": 0.0, "isotope": "69Ga", "quadrupole_coupling_size_MHz": 12.0, "highest_NQR_line_MHz": 5.98}, "S": {"Vzz_1e21_V_per_m2": 5.73, "asymmetry": 0.74, "isotope": "33S", "quadrupole_coupling_size_MHz": 9.62, "highest_NQR_line_MHz": 5.23}}}, "ground_state": {"method": "r²SCAN", "program": "dft", "energy_above_hull_meV_per_atom": 27, "magnetic_order": "none"}, "notes_on_the_results": {"notes": ["By Löwdin's projections, Cu's d orbitals hold 9.81 electrons, and dxy + dx²−y² − (dxz + dyz)/2 − dz² is +0.01, with z along the axis of Vzz. These counts move charge from anions to cations, so they compare only between sites with like neighbours, and to about 0.03 electron. A positive imbalance makes Vzz more positive, but uneven p orbitals, which aren't counted, often outweigh it."]}, "run_times": {"this_property": ["r²SCAN single point with electric field gradients (8 atoms, 288 k-points): 8 s on 4 vCPUs (AMD EPYC).", "r²SCAN single point (8 atoms, 288 k-points): 10 s on 4 vCPUs (AMD EPYC).", "Together these used 72 vCPU-seconds."]}}